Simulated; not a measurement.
{"formula": "LaCuAl3", "space_group": "I4mm", "property": "surface energy and work function", "of": {"face": "(1 1 2)", "terminations": ["Cu, with LaAl2 at 0.71 Å beneath it as cut", "Al, with LaAl2 at 0.49 Å beneath it as cut"]}, "method": {"name": "r²SCAN on a slab", "program": "dft", "known_error": "In our r²SCAN tests, work functions were 0.2 eV too low on average and up to 0.7 (37 faces of 16 crystals), and five elements' mean surface energies within 21% of measurement; compounds' are untested."}, "notes": ["The surface stress is rough: in our test on one face of a metal, it went from 0.8 to 1.9 N/m with the mesh and the thickness.", "The cut breaks 16.1 La–Al (3.19 to 3.42 Å), 10.8 Al–Al (2.72 to 3.03 Å), 5.4 Cu–Al (2.47 Å) and 5.4 La–Cu (3.35 Å) bonds per nm², for the two new faces together.", "The slab's two sides differ, so its energy and stress are their means, and any pair of numbers is in the order of the terminations.", "The slab is bare and stoichiometric. A learned potential (PET-OMat) chose its cut and starting positions, from which r²SCAN relaxed it, with its middle held. A reconstruction may have been missed, and no other thickness was tried."], "structure": {"cell": {"a": 4.286, "c": 10.669}, "sites": [["La", "2a", 0, 0, 0], ["Cu", "2a", 0, 0, 0.3655], ["Al", "2a", 0, 0, 0.5937], ["Al", "4b", 0, 0.5, 0.25]], "relaxed_in": "r²SCAN", "starting_structure": "a calculated one from the Materials Project", "slab": {"atoms": 30, "thickness_A": 15.8, "surface_cell": {"a": 6.06, "b": 6.14, "gamma": 90.0}}}, "values": {"mean_surface_energy_J_per_m2": 1.28, "work_function_eV": [3.66, 3.95], "mean_tensile_surface_stress_averaged_over_directions_N_per_m": 0.7, "outer_atoms_move_out_from_slab_middle_A": [{"Cu": -0.41}, {"Al": -0.01}]}, "ground_state": {"method": "r²SCAN", "program": "dft", "energy_above_hull_meV_per_atom": 0, "magnetic_order": "none"}, "run_times": {"this_property": ["The learned potential PET-OMat, first guess at the structure, which DFT may not use (5 atoms): 9 s on 4 vCPUs (Intel Xeon).", "The learned potential PET-OMat, screening and relaxations of candidate slabs, 3 runs (at most 112 atoms): from 30 s (1 face) to 1.8 min (12 faces) on 16 vCPUs, summing to 2.9 min.", "r²SCAN relaxation in a fixed cell (30 atoms, 36 k-points, cell with vacuum, 5 steps): 1.8 min on 4 vCPUs (Intel Xeon 6975P-C).", "r²SCAN relaxation in a fixed cell, 3 runs (cell with vacuum): from 10 s (15 atoms, 81 k-points, 5 steps) to 41 s (40 atoms, 36 k-points, 4 steps) on 16 vCPUs (AMD EPYC), summing to 77 s.", "r²SCAN single point, 4 runs: from 24 s (20 atoms, 169 k-points, cell with vacuum) to 46 s (30 atoms, 81 k-points, cell with vacuum) on 16 vCPUs, summing to 2.4 min.", "r²SCAN single point, 4 runs: from 25 s (5 atoms, 13×13×13 k-mesh) to 2.2 min (5 atoms, 2,025 k-points) on 4 vCPUs (Intel Xeon), summing to 5.5 min.", "Together these used 2.2 vCPU-hours.", "These runs were for 4 cuts of its faces together."]}}